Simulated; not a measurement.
{"formula": "Sr2YSbO6", "space_group": "P2_1/c", "property": "point defect", "of": {"defect": "Zr on Y's site"}, "method": {"name": "DD-RSH-CAM supercell at one k-point, with the atoms held where r²SCAN left them after a search in PBEsol, and corrected for its size", "program": "Our DFT code for the hybrid's energies, with VASP 6.6.1 for the search and the defect's orbitals, our DFT code for the band gap and the permittivities, and pydefect 0.10.1 for the correction", "known_error": "Seventeen donors' levels were 0.19 eV from measured ones on average, but the six deeper than 0.1 eV were 0.4 off and the worst 1.7. Those checks against measurement, and any on this hybrid's levels in the notes, took its energies from VASP, and weren't repeated with our DFT code's, which are used here."}, "notes": ["Charges from +1 to −3 were calculated, in a supercell of 80 atoms whose images lie 11.6 Å apart. There, at one mean-value k-point, away from Γ, VASP relaxed 19 defect structures with PBEsol, and then, with r²SCAN, the best at each charge that the defect held. A relaxation stops, often at its first step in the second functional, once it is predicted to gain under 4 meV more in the first or 8 meV in the second, and that gain is counted. One that runs out of steps may have up to 50 meV left. The size correction (after Kumagai and Oba) uses a static permittivity of 15.4 to 17.5 by axis.", "Where Zr has a partly filled d or f shell, its levels are less sure, since its structures and spins come from semilocal functionals, and a hybrid too can misplace such a shell.", "Each charge's spin was chosen at a k-point that splits degenerate levels, and in PBEsol unless another came close there, so a higher one may be the true one. Only the nearest neighbours are listed, so longer bonds may be left out.", "The remaining notes are on the crystal's structure and ground state.", "The gap in r²SCAN is typically 20 to 30% too narrow, by our tests."], "caution": "Some of these results are doubtful; see the notes after them.", "values": {"host_band_gap_eV": 7.33, "stable_charges": [1, -1, -3], "transition_levels": [{"charges": "+1/-1", "above_valence_band_eV": 5.89, "below_conduction_band_eV": 1.43}, {"charges": "-1/-3", "above_valence_band_eV": 6.1, "below_conduction_band_eV": 1.22}]}, "structure": {"cell": {"a": 5.814, "b": 5.865, "c": 10.07, "beta": 125.03}, "sites": [["Sr", "4e", 0.2583, 0.0328, 0.7505], ["Y", "2a", 0, 0, 0], ["Sb", "2d", 0.5, 0, 0.5], ["O", "4e", 0.1893, 0.0201, 0.2651], ["O", "4e", 0.2683, 0.7008, 0.039], ["O", "4e", 0.3438, 0.228, 0.0414]], "relaxed_in": "r²SCAN", "starting_structure": "a calculated one from the Materials Project"}, "ground_state": {"method": "r²SCAN", "program": "our DFT code", "energy_above_hull_meV_per_atom": 0, "magnetic_order": "none"}, "notes_on_the_results": {"notes": ["VASP then ran DD-RSH-CAM on six of the defect's structures and on the perfect cell, with the atoms held. Those are the states that were stable in r²SCAN or might become so, with any other spin that lay lowest in PBEsol but that neither of the two could hold, and the hybrid hasn't tested any other charge. The valence-band top is the perfect cell's highest level, moved by r²SCAN's step from its k-point to the true top, and the gap of 7.3 eV is DD-RSH-CAM's by our DFT code. These values leave out spin–orbit coupling, which hardly changes the ground state's gap. DD-RSH-CAM's share of exact exchange falls from 100% at short range to 27% at long range, which is the inverse of the crystal's electronic permittivity, and is half way between at 0.3 Å. Our DFT code then ran each of VASP's DD-RSH-CAM supercells again, with its own PAW files, starting from VASP's spins, and sought no other spin. The hybrid's energies and forces, the potentials for its size corrections and the perfect cell's levels are all our DFT code's. VASP's runs give only the shapes and heights of the defect's orbitals, which decide whether a state counts, and the atoms' shares of the spin.", "As the Fermi level rises through the gap, the defect's charge goes from +1 to −1, then −3. (+1/−1) lies 5.89 eV above the valence-band top and 1.43 eV below the conduction-band bottom. It takes more than one electron at once (negative U), and there the charge 0 lies 0.50 eV higher. (−1/−3) lies 6.10 eV above the valence-band top and 1.22 eV below the conduction-band bottom. It takes more than one electron at once (negative U), and there the charge −2 lies 0.61 eV higher.", "Counting from the valence-band top, the study from r²SCAN's energies, in HSE06's gap of 5.8 eV, has (+1/0) at 4.49 eV; (0/−3) unsettled at 5.03 eV. That puts (+1/0) 1.28 eV below HSE06's conduction-band bottom. That study's energy at a charge of 0 isn't plain r²SCAN's, whose self-interaction tends to spread a carrier. The trapped electron's energy is taken from its orbital, as calculated in the same structure without that carrier. Not all of that study's levels are settled.", "At a charge of +1, it has 6 O at 2.12 Å, where Y had 6 O at 2.23 Å. At a charge of −1, it has 6 O at 1.91 to 2.17 Å, where Y had 6 O at 2.23 Å. At a charge of −3, it has 6 O at 1.91 to 2.24 Å, where Y had 6 O at 2.23 Å, and 2 O atoms have moved 0.8 to 0.9 Å off their sites.", "At a charge of −1, DD-RSH-CAM leaves a force of 1.4 eV/Å, net of any in the perfect cell, on an atom, so that state might gain up to some tenths of an eV by relaxing. With self-interaction taken out, the study in r²SCAN traps an electron 1.28 eV from the conduction-band bottom, at a charge of 0. Methods can differ by half an eV or more on such a carrier, even on one structure.", "In the study in r²SCAN, the last electron at a charge of −3 is bound hardly more deeply, if at all, than one that traps itself in the perfect crystal, which gains 0.75 eV with its self-interaction avoided. So it may belong or pass to the host, and that charge may not be stable. In our tests on nine oxides of Zn, Cd or main-group metals, DD-RSH-CAM's gap was always wider than the measured one, by 0.7 eV on average. So this gap may be too wide, and levels may lie nearer one edge or both than is given.", "The remaining notes are on the crystal's structure and ground state.", "Learned potentials relaxed some other structures of this formula and put them higher, and DFT didn't calculate them, so one may still be lower."]}, "run_times": {"this_property": ["Our DFT code, r²SCAN DFPT permittivity and Born charges with their ground state (20 atoms, 36 k-points, further k-points of its own for the field's response): 15 s on 16 vCPUs (AMD EPYC).", "Our DFT code, RPA@r²SCAN dielectric matrix at one q-point with its ground state (20 atoms, 2 k-points, 1,173 empty bands, 150 eV screening cutoff): 29 s on 16 vCPUs (AMD EPYC).", "Our DFT code, DD-RSH-CAM single point (20 atoms, 24 k-points): 68 s on 16 vCPUs (AMD EPYC).", "Our DFT code, DD-RSH-CAM's screened stand-in single point with band energies (20 atoms, 24 k-points, bands at 4 k-points): 1.8 min on 16 vCPUs (AMD EPYC).", "Our DFT code, r²SCAN single point (20 atoms, 36 k-points): 12 s on 4 vCPUs (AMD EPYC).", "Our DFT code, HSE06 single point with band energies (20 atoms, 24 k-points, bands at 4 k-points): 97 s on 16 vCPUs (AMD EPYC).", "Our DFT code, r²SCAN single point with band energies (20 atoms, 64 k-points, bands at 4 k-points): 16 s on 4 vCPUs (AMD EPYC).", "Our DFT code, r²SCAN DFPT Γ-point phonons, permittivity and Born charges with their ground state (20 atoms, 36 k-points, further k-points of its own for the field's response): 40 s on 16 vCPUs (AMD EPYC).", "pydefect, finite-size charge corrections, 32 runs: 2 to 3 s each on 4 vCPUs, summing to 82 s.", "Our DFT code, DD-RSH-CAM single point of a supercell, 7 runs (80 atoms, 1 k-point): from 3.9 min to 32 min (spin-polarised) on 4 vCPUs (Intel Xeon), summing to 2.0 h.", "Its runs, timed or not, include those on the perfect crystal, and the semilocal search for the defect's structures."]}}